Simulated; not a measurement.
{"formula": "Sr3GeO", "space_group": "Pnma", "property": "effective masses", "method": {"name": "r²SCAN+rVV10 without spin–orbit coupling or phonons, as the bare bands' conductivity masses, averaged over each edge's carriers at 300 K", "program": "The DFT code and BoltzTraP2 26.3.1", "known_error": "In our tests against HSE06 with spin–orbit coupling, r²SCAN's mean masses were 8% off for the electrons of 12 semiconductors and 13% off for the holes of nine, which were mostly too light."}, "notes": ["A carrier's mass is the harmonic mean over directions.", "The distance to the next band is the least at one k-point, among the states within 0.1 eV of the edge."], "caution": "The crystal's structure or ground state is in some doubt; see the notes after the results.", "structure": {"cell": {"a": 7.109, "b": 10.06, "c": 7.109}, "sites": [["Sr", "4c", 0.0073, 0.25, 0.0575], ["Sr", "8d", 0.2234, 0.0297, 0.7231], ["Ge", "4c", 0.4805, 0.25, -0.0046], ["O", "4a", 0, 0, 0]], "relaxed_in": "r²SCAN+rVV10", "starting_structure": "a measured one from the Crystallography Open Database"}, "values": {"electron_mass_mₑ": 0.25, "electron_masses_by_direction_mₑ": {"along b": 0.14, "along a": 0.38, "along c": 0.43}, "electron_density_of_states_mass_mₑ": 0.29, "effective_density_of_conduction_states_at_300_K_per_cm3": 3.8e+18, "conduction_bottom_at": "Γ", "distance_to_the_next_conduction_band_eV": 0.0, "hole_mass_mₑ": 0.27, "hole_masses_by_direction_mₑ": {"along c": 0.25, "along a": 0.27, "along b": 0.28}, "hole_density_of_states_mass_mₑ": 0.43, "effective_density_of_valence_states_at_300_K_per_cm3": 7.1e+18, "valence_top_at": "Γ", "distance_to_the_next_valence_band_eV": 0.0}, "ground_state": {"method": "r²SCAN+rVV10", "program": "dft", "energy_above_hull_meV_per_atom": 0, "magnetic_order": "none"}, "notes_on_the_results": {"notes": ["The remaining notes are on the crystal's structure and ground state.", "At its size, the gap in r²SCAN+rVV10 is typically 20 to 40% too narrow, by our tests, and can be under half the real one."]}, "run_times": {"this_property": ["r²SCAN+rVV10 single point with band energies, 6 runs (20 atoms, 54 k-points): from 15 s (bands at 26 k-points) to 85 s (bands at 251 k-points) on 16 vCPUs, summing to 5.7 min.", "BoltzTraP2, band interpolation and Boltzmann transport (20 atoms, 6 bands, 498 irreducible k-points): 6 s on 4 vCPUs (Intel Xeon).", "Together these used 91 vCPU-minutes."]}}